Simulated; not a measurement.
{"formula": "Pd3AuSb6Te2", "space_group": "R-3", "property": "Mössbauer parameters", "of": {"nucleus": "197Au"}, "method": {"name": "r²SCAN", "program": "dft", "known_error": "Those of linear gold(I) were 11 to 38% too small, and those of square-planar gold(III) up to 1.9 mm/s off, most of all where the measured one is near zero."}, "notes": ["Spin–orbit coupling is left out, which can move the gradients at and beside Au, Sb and Te. In our tests it moved some heavy elements' by next to nothing, and Bi's in Bi₂Se₃ by over half.", "The line was fitted to shifts from −1.47 to +2.45 mm/s, so one outside that range may be further off."], "structure": {"cell": {"a": 9.352, "c": 11.415}, "sites": [["Pd", "9d", 0.5, 0, 0.5], ["Au", "3b", 0, 0, 0.5], ["Sb", "18f", 0.0004, 0.2543, 0.627], ["Te", "6c", 0, 0, 0.1323]], "relaxed_in": "r²SCAN", "starting_structure": "a calculated one, made by putting other elements into a structure from the Materials Project or the Crystallography Open Database and relaxing it with the learned potential PET-OMat"}, "values": {"sites": {"Au": {"isomer_shift_mm_per_s": null, "quadrupole_splitting_mm_per_s": -0.25, "Vzz_1e21_V_per_m2": -2.38, "asymmetry": 0, "Vzz_axis": "along c"}}}, "ground_state": {"method": "r²SCAN", "program": "dft", "energy_above_hull_meV_per_atom": 46, "magnetic_order": "none"}, "notes_on_the_results": {"notes": ["The parameters are for atoms at rest. Velocities are for the γ ray of 77.3 keV. The splitting has the sign of eQVzz, for the ground level's tabulated quadrupole moment Q of +547 mb (Stone, IAEA, INDC(NDS)-0833, 2021).", "At Au the isomer shift comes out as +2.83 mm/s.", "At Au, a coarser mesh of k-points changes the quadrupole splitting by 0.02 mm/s.", "By Löwdin's projections in the DFT code, Au's d orbitals hold 9.52 electrons, and dxy + dx²−y² − (dxz + dyz)/2 − dz² is −0.04, with z along the axis of Vzz. These counts move charge from anions to cations, so they compare only between sites with like neighbours, and to about 0.03 electron. A positive imbalance makes Vzz more positive, but uneven p orbitals, which aren't counted, often outweigh it.", "The isomer shift is against a source in Pt, from the density at the nucleus by a straight line that is fitted to the measured shifts of 12 sites. It misses those by nearly a fifth of their range, so the shift isn't given as a value."]}, "run_times": {"this_property": ["r²SCAN single point with electric field gradients (12 atoms, 686 k-points): 89 s on 4 vCPUs (Intel Xeon).", "r²SCAN single point with electric field gradients on a coarser k-mesh as a check (12 atoms, 324 k-points): 43 s on 4 vCPUs (Intel Xeon).", "r²SCAN single point (12 atoms, 324 k-points): 16 s on 16 vCPUs (AMD EPYC).", "Together these used 13 vCPU-minutes."]}}